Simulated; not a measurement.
{"formula": "La3IrIn3Ge2", "space_group": "P-62m", "property": "Mössbauer parameters", "of": {"nucleus": "193Ir"}, "method": {"name": "r²SCAN", "program": "dft", "known_error": "These runs use's own PAW data, which differ from the ground state's."}, "notes": ["Spin–orbit coupling is left out, which can move the gradients at and beside Ir and In. In our tests it moved some heavy elements' by next to nothing, and Bi's in Bi₂Se₃ by over half."], "values": {"sites": {"Ir": {"isomer_shift_mm_per_s": 0.15, "quadrupole_splitting_mm_per_s": 1.09, "Vzz_1e21_V_per_m2": 7.08, "asymmetry": 0, "Vzz_axis": "along c"}}}, "structure": {"cell": {"a": 7.542, "c": 4.496}, "sites": [["La", "3f", 0.4039, 0, 0], ["Ir", "1a", 0, 0, 0], ["In", "3g", 0.7649, 0, 0.5], ["Ge", "2d", "1/3", "2/3", 0.5]], "relaxed_in": "r²SCAN", "starting_structure": "a calculated one from the Alexandria database"}, "ground_state": {"method": "r²SCAN", "program": "dft", "energy_above_hull_meV_per_atom": 0, "magnetic_order": "none"}, "notes_on_the_results": {"notes": ["The parameters are for atoms at rest. Velocities are for the γ ray of 73 keV. The splitting has the sign of eQVzz, for the ground level's tabulated quadrupole moment Q of +751 mb (Stone, IAEA, INDC(NDS)-0833, 2021).", "By Löwdin's projections in the DFT code, Ir's d orbitals hold 8.04 electrons, and dxy + dx²−y² − (dxz + dyz)/2 − dz² is +0.15, with z along the axis of Vzz. These counts move charge from anions to cations, so they compare only between sites with like neighbours, and to about 0.03 electron. A positive imbalance makes Vzz more positive, but uneven p orbitals, which aren't counted, often outweigh it.", "The isomer shift is against Ir metal, from the density at the nucleus by a straight line that is fitted to the measured shifts of 7 sites. So few sites make the known error itself unsure, and five of them are complex ions, which we calculated in salts of our own choice."]}, "run_times": {"this_property": ["r²SCAN single point with electric field gradients (9 atoms, 2,178 k-points): 1.7 min on 4 vCPUs (Intel Xeon).", "r²SCAN single point with electric field gradients on a coarser k-mesh as a check (9 atoms, 1,134 k-points): 41 s on 4 vCPUs (Intel Xeon).", "r²SCAN single point (9 atoms, 539 k-points): 41 s on 4 vCPUs (AMD EPYC).", "Together these used 12 vCPU-minutes."]}}